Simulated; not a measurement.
{"formula": "NiCrO4·H2O", "space_group": "C2/c", "property": "magnetic ordering temperature, exchange couplings and magnons", "method": {"name": "r²SCAN+U (U = 2.4 eV on Ni and 1 eV on Cr) fit to collinear orders' energies, with a classical Monte Carlo", "program": "The DFT code and UppASD 6.0.2", "known_error": "On oxides and fluorides with a U it was mostly too low, and came within a quarter of the measured ordering temperature for 7 of 9 in our first test but only 1 of 11 in a second, where it gave 0.1 to 2 times the measured one, and it was far too high for a ferromagnetic iodide."}, "notes": ["These values belong to the calculated collinear order, which may well not be the real one, and another order would have others.", "The couplings are from the energies of collinear orders, with the relaxed crystal held. 16 runs were made, in cells of up to 36 atoms. The k-meshes have 24 to 48 points.", "The Curie–Weiss temperature is much rougher than an ordering temperature, and can have the wrong sign where couplings compete.", "A coupling's neighbours are the number of such pairs that an atom of its first site has, on average.", "With the same couplings, quantum spins S would have mean-field and Curie–Weiss temperatures (S + 1)/S times as large as these classical ones.", "With a U the couplings and magnons may still be too strong. Classical spins order too low, which can hide that in the temperature.", "The remaining notes are on the crystal's structure and ground state.", "In our tests on oxides of divalent Mn or Ni, the gap in r²SCAN with a U was mostly too narrow, by up to 1.8 eV.", "r²SCAN+U can choose the wrong magnetic order, or give one to a crystal that really has none."], "caution": "Some of these results are doubtful; see the notes after them.", "values": {"neel_temperature_K": 25, "mean_field_temperature_K": 48, "curie_weiss_temperature_K": -67, "model_keeps_the_order": null, "magnon_bandwidth_meV": null, "mean_spins_with_what_they_induce_μB": {"Ni": 2.0}, "chief_couplings": [{"pair": "Ni–Ni", "distance_Å": 3.8, "neighbours": 2, "spins": "opposed", "J_meV": -4.02}, {"pair": "Ni–Ni", "distance_Å": 5.32, "neighbours": 2, "spins": "parallel", "J_meV": -1.25}, {"pair": "Ni–Ni", "distance_Å": 5.56, "neighbours": 4, "spins": "opposed", "J_meV": -1.88}, {"pair": "Ni–Ni", "distance_Å": 6.17, "neighbours": 2, "spins": "opposed", "J_meV": 0.36}]}, "structure": {"cell": {"a": 6.882, "b": 8.118, "c": 7.603, "beta": 116.98}, "sites": [["Ni", "4a", 0, 0, 0], ["Cr", "4e", 0, 0.3297, 0.25], ["O", "4e", 0, 0.8765, 0.25], ["O", "8f", 0.1154, 0.2132, 0.1453], ["O", "8f", 0.1898, 0.4435, 0.4163], ["H", "8f", 0.1292, 0.1966, 0.8007]], "relaxed_in": "r²SCAN+U (U = 2.4 eV on Ni and 1 eV on Cr)", "starting_structure": "a calculated one from the Open Quantum Materials Database"}, "ground_state": {"method": "r²SCAN+U", "program": "dft", "energy_above_hull_meV_per_atom": 0, "magnetic_order": "antiferromagnetic"}, "notes_on_the_results": {"notes": ["They are fitted to E = −Σ J e·e over pairs of unit vectors, so a positive J favours parallel spins. There are 7 couplings, out to 7.6 Å, which take in those of longer bonds. Of the couplings, 3 are too small to tell from none, and taken as none. The fit has no separate term for 2 bonds within that reach, the shortest at 7.39 Å, so their couplings are either missing or taken in by others. The fit misses the energies by 0.04 meV per spin, where those energies span 15 meV per spin.", "All of one atom's couplings add up to: Ni +12.3 meV. In such a sum each counts as positive where it favours this order. In the model, parallel spins lie 15 meV per spin above this order, with the structure held.", "Cooled in UppASD, the model ends in a spiral or canted state, 0.01 meV per spin below this order. That gain is 0.2% of the cooled state's energy. In that state the Ni–Ni pairs at 5.32 Å that are parallel in this order have a mean cosine of +0.81, and the Ni–Ni pairs at 5.56 Å that are opposed in this order have a mean cosine of −0.92. The gain is under twice what the fit misses its own energies by, so it doesn't show which state is really lower.", "In a classical Monte Carlo (UppASD) the cooled state orders at 25 K, against 48 K in mean field. That state isn't the collinear order that was calculated, but is nearly level with it and has no net moment either, so its temperatures are taken for the crystal's."]}, "run_times": {"this_property": ["r²SCAN+U single point, 15 runs (spin-polarised): from 5 s (18 atoms, 48 k-points) to 41 s (36 atoms, 30 k-points) on 16 vCPUs, summing to 5.9 min.", "r²SCAN+U single point (18 atoms, 48 k-points, spin-polarised): 27 s on 4 vCPUs (Intel Xeon).", "UppASD, classical Heisenberg Monte Carlo temperature scan with the model's ground state and spin waves (2 spins and 10 couplings per cell, supercells of some thousands of spins): 7.0 min on 16 vCPUs (AMD EPYC).", "Together these used 3.5 vCPU-hours."]}}